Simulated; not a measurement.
{"formula": "CsGd2CuSeS3", "space_group": "Cmcm", "property": "Mössbauer parameters", "of": {"nucleus": "155Gd"}, "method": {"name": "r²SCAN+rVV10", "program": "dft", "known_error": "In our tests its isomer shifts missed 17 measured ones by 0.02 mm/s on average, of a range of 0.7."}, "notes": ["The parameters are for atoms at rest. Velocities are for the γ ray of 86.5 keV. The coupling is eQVzz, for the ground level's tabulated quadrupole moment Q of +1270 mb (Stone, IAEA, INDC(NDS)-0833, 2021).", "The isomer shift is against a source in SmPd₃, from the density at the nucleus by a straight line that is fitted to the measured shifts of 17 sites. Thirteen of those sites are in closely related silicides, and none is in an oxide. In our tests on three metals, Vzz was 0.4 to 1.6 times the measured one.", "Spin–orbit coupling is left out, which can move the gradients at and beside Gd. In our tests it moved some heavy elements' by next to nothing, and Bi's in Bi₂Se₃ by over half.", "The gradients are those of the magnetic state, whose order, uneven filling of the orbitals or slight distortion can give a site a gradient or an asymmetry that the structure's symmetry forbids.", "The remaining notes are on the crystal's structure and ground state.", "The gap in r²SCAN+rVV10 is typically 20 to 30% too narrow, by our tests.", "r²SCAN+rVV10 can choose the wrong magnetic order, or give one to a crystal that really has none."], "structure": {"cell": {"a": 4.064, "b": 14.26, "c": 13.893}, "sites": [["Cs", "4c", 0, 0.1014, 0.25], ["Gd", "8f", 0, 0.3608, 0.0624], ["Cu", "4c", 0, 0.829, 0.25], ["Se", "4a", 0, 0, 0], ["S", "4c", 0, 0.4129, 0.25], ["S", "8f", 0, 0.2588, 0.6084]], "relaxed_in": "r²SCAN+rVV10", "starting_structure": "a calculated one from the Open Quantum Materials Database"}, "values": {"sites": {"Gd": {"isomer_shift_mm_per_s": 0.54, "quadrupole_coupling_mm_per_s": 1.59, "Vzz_1e21_V_per_m2": 3.61, "asymmetry": 0.62, "Vzz_axis": "at 79° to its shortest bond (to S)"}}}, "ground_state": {"method": "r²SCAN+rVV10", "program": "dft", "energy_above_hull_meV_per_atom": 0, "magnetic_order": "antiferromagnetic"}, "notes_on_the_results": {"notes": ["No hyperfine field is given, since in our tests at Eu and Gd its contact part was 3 to 8 times the whole measured field."]}, "run_times": {"this_property": ["r²SCAN+rVV10 single point with electric field gradients (16 atoms, 96 k-points, spin-polarised): 2.2 min on 16 vCPUs (Intel Xeon)."]}}